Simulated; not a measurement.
{"defect": "a dangling bond on Si, backed by two O and one Ge", "passivant": "H", "place": "1.1 Å into the amorphous SiO₂ from interface 2, Ge(001) under SiO₂", "stack": "SiO₂ on Ge(001)", "series": ["one dangling bond's passivants (at H101, a dangling bond on Si, backed by two O and one Ge) in a stack of SiO₂ on Ge(001), by the passivant", "H on the dangling bonds in a stack of SiO₂ on Ge(001)"], "model": "The clean cell has 201 atoms and is 11.4 × 11.4 Å in the plane. It repeats 17 Å of Ge and 12 Å of amorphous SiO₂, with no vacuum. In the plane the Ge has r²SCAN's lattice constant (a = 5.677 Å). The film is one small, fully bonded network of about 2.2 g/cm³, which stands in for the glass. The channel's atoms with one, two and three bonds to O number 2, 5 and 0 at interface 1, and 2, 6 and 0 at interface 2. The cell is one of 48 networks that were annealed by switching bonds under a model of springs, with four H atoms on chosen sorts of site. The learned potential PET-MAD relaxed the lowest, and r²SCAN chose among eight for a low energy, a clean gap, a small field in the channel and a usual density. The cell was aged until 47 anneals and pushes with PET-MAD proposed nothing that r²SCAN put 0.01 eV lower. r²SCAN then relaxed its atoms and its period. A real interface has many local structures, and this is only one.", "method": "Plane-wave PAW DFT in our DFT code, with waves that fade out about a cutoff of 510 eV and end at 561, the one k-point (¼, ¼, ¼) and 0.01 eV of Gaussian smearing. The meta-GGA r²SCAN and the screened hybrid HSE06 each relaxed all the atoms, at a fixed lattice. The learned potential PET-MAD, which knows no charge, relaxed 12 starts of the bare defect and 13 with the passivant, and proposed their forms. Rough neutral single points, and then the relaxed states' orbitals, suggested which charges could be stable with the Fermi level between about -1.6 and 2.5 eV on HSE06's scale below. No charge past ±4 was tried, nor past ±2 in a cell that differs from the clean one only by an O atom or an added H. r²SCAN relaxed the likeliest forms, and any that were built by rule, with the charge +1, 0 or −1 when bare and 0 with the passivant. In each charge that the passivated one held, it also relaxed any new form among the lowest two that another learned potential found from those forms and 32 or more distortions. HSE06 relaxed the lowest of them, and further starts. Each charge's lowest state was then solved again with a free spin and a search for lower electronic states. A charge counts only if it stays at the defect, and its periodic images are removed by this study's own solution of Komsa and Pasquarello's model for layered dielectrics. The single points are only of the charges that HSE06 holds. So small a cell can't show a shallow level. A layer's band edges are calculated apart, in the same functional on a k-mesh, and lined up by the potential at its inner atoms. They are the bulk material's, and lack a thin layer's confinement, though a monolayer's are those of the lone sheet. A crystal's have r²SCAN's shift from spin–orbit coupling, which nothing else has, and a glass's lie in the tails of its bands. No energy has vibrations or temperature.", "known_errors": "Against 10 measured activation energies of H₂'s reaction with dangling bonds and of the H's loss, with zero-point terms, HSE06 was 0.35 eV off on average (16% of their size). That missed our marks, but beat predicting no change between like cases. The others' mean misses were: HISS 0.36 eV (17%), r²SCAN 0.39 eV (18%). At the Si and Ge of a channel, its barriers counted from H₂ in the gas were on average 0.33 eV too low (21%), and its energies to free an H atom 0.48 eV too high (18%). Some of the measured barriers count from H₂ dissolved in the oxide, which could move that first error by 0.1 eV (6%) either way. Those are all in Si, SiGe, SiC or SiO₂, and no other material's, passivant's or step's energy was checked. r²SCAN's anharmonic X–H stretches were on average 2.6% from 12 measured ones, some of them on free surfaces. That failed our check, as it did no better between like cases than predicting no change. Against 10 measured levels of dangling bonds at Si and SiC under SiO₂, HSE06 was 0.58 eV off on average (28% of the gap). That failed our check, as it did no better between like cases than predicting no change. On Si its +1/0 levels were on average 0.31 eV too low (28%), and its 0/−1 levels 0.13 eV too high (12%). On SiC those of a C adatom over a second-layer C, which may not be the measured centre, were 2.01 eV too high (62%). Against 46 measured levels of main-group defects in bulk crystals, placed in the middle of such stacks' channels, HSE06 gave a value for 43, and was 0.13 eV off on average (7% of the gap). That missed our marks, but beat predicting no change between like cases. Against 24 measured levels of transition metals placed likewise, HSE06 was 0.18 eV off on average (13% of the gap). That passed our check. Against 9 measured levels in insulators, which are less surely assigned, HSE06 gave a value for 7, and was 0.54 eV off on average (8% of the insulator's calculated gap), mostly too low. That missed our marks, but beat predicting no change between like cases. Against 36 measured valence offsets at insulators, HSE06 was 0.73 eV off on average (36% of their size), mostly too low. That missed our marks, but beat predicting no change between like cases. HSE06's isotropic hyperfine couplings were a median of 22% from 9 measured ones. That missed our marks, but beat predicting no change between like cases. A 4×4 k-mesh moved r²SCAN's formation energies of seven defects by up to 0.03 eV (about 1%) in a stack on Si that is 12 Å wide, and a Si vacancy's by 0.18 eV (about 5%) in one of 11 Å. The search for forms had one round unless the method says two, and it can miss a lower one, above all in a glass. After one round, a harder search put some charge over 0.1 eV lower in r²SCAN in 18 of 70 random defects, by 0.55 eV on average (19% of those formation energies) and up to 1.3. After two, a third round did so in 8 of 50 others, by 0.47 eV on average (23% of those formation energies) and up to 1.0. A state with fewer than two unpaired electrons had our DFT code's light search for lower electronic states, and its standard one lowered none of 180 such states. In 139 defects, VASP's r²SCAN levels on the same structures differed by 0.02 eV on average (0.8% of the first layer's HSE06 gap). In 73 cases drawn at random, a wider search from another seed found a passivated form over 0.1 eV lower in r²SCAN for 21, by up to 3.44 eV (74% of its binding energy). In 69 cases, VASP's r²SCAN binding energy on the same structures differed by 0.03 eV on average (0.5%).", "notes": ["The passivated site is the clean stack's own, which was built round this H.", "In each charge the search preferred forms in which the passivant stays as a cap on that atom. One with other bonds can be lower.", "The lone interstitial: In HSE06's charge +1 it brings the new bonds Ge49–H202 and Ge58–H202. In HSE06's charge −1 it brings the new bond Ge58–H202.", "Bare: In r²SCAN charge 0 lies 0.57 eV lower, by its relaxation alone, once the defect has moved to a site nearby, which isn't counted here.", "Bare: The defect may have further levels in its own layer's wider gap, since a charge whose orbital lies in the bands of Ge can't be kept on it here.", "Bare: At a level outside the gap of Ge, one of the two charges would in time give its carrier to those bands. It stays at the defect here, since this thin cell's gap is wider or its own atoms hold it.", "With the passivant: No other charge was run, as no form had an orbital at the defect that could take one in that range. This cell can't show a shallow level.", "With the passivant: The defect may have further levels in its own layer's wider gap, since a charge whose orbital lies in the bands of Ge can't be kept on it here."], "conventions": "Edges, levels and orbitals count from each functional's own valence edge of Ge, where that layer comes nearest to the bare defect, though a lone interstitial inside that layer counts from the edge at its own place. A built-in field makes that edge vary with depth, which moves any energy that changes the charge. A binding energy is what it takes to remove the passivant, and a reaction energy is negative where passivation gives energy off. An energy at an edge or at mid-gap has the Fermi level there in Ge, and each defect in its lowest held charge. Atoms keep their numbers in the clean stack, added ones follow those, and z runs across the layers. Each near atom is at its periodic image nearest the defect, so a bond may cross the cell's edge. An IAO charge is an atom's charge in our DFT code's intrinsic atomic orbitals.", "band_edges_eV": {"HSE06": {"Ge": {"valence": 0.0, "conduction": 0.67}, "amorphous SiO₂": {"valence": -3.73, "conduction": 3.74}}, "HISS": {"Ge": {"valence": 0.0, "conduction": 0.93}, "amorphous SiO₂": {"valence": -4.24, "conduction": 4.3}}, "TASK": {"Ge": {"valence": 0.0, "conduction": 0.73}, "amorphous SiO₂": {"valence": -3.37, "conduction": 5.12}}, "r²SCAN": {"Ge": {"valence": 0.0, "conduction": 0.26}, "amorphous SiO₂": {"valence": -3.05, "conduction": 3.31}}, "G₀W₀ from HSE06, in the bulk crystal, on HSE06's scale, with no like correction to the defect's levels": {"known_error": "G₀W₀'s edges aren't shown to be better than the hybrids'.", "Ge": {"valence": -0.51, "conduction": 0.27}}}, "binding_energy_eV": {"against a free H atom": {"with both in charge 0": {"HSE06": 3.76, "HISS": 3.87, "r²SCAN": 3.77}, "at the valence edge": {"HSE06": 2.55, "HISS": 2.52, "r²SCAN": 2.77}, "at mid-gap": {"HSE06": 2.88, "HISS": 2.99, "r²SCAN": 2.9}, "at the conduction edge": {"HSE06": 3.21, "HISS": 3.45, "r²SCAN": 3.04}}, "against interstitial H, as found at one place 7.0 Å into the Ge": {"at the valence edge, where HSE06 gives that the charge +1": {"HSE06": 1.52, "r²SCAN": 1.79}, "at mid-gap, where HSE06 gives that the charge +1": {"HSE06": 2.18, "r²SCAN": 2.05}, "at the conduction edge, where HSE06 gives that the charge −1": {"HSE06": 2.22, "r²SCAN": 2.16}}}, "reaction_energy_at_mid-gap_eV": {"exchanging atoms with H₂ molecules": {"HSE06": -0.61, "HISS": -0.73, "r²SCAN": -0.57}}, "effect on the gap of Ge": {"bare, it has the charge +1 across the gap, as a fixed charge or an ionised donor; with the passivant, it is neutral across the gap": ["HSE06", "HISS", "r²SCAN"]}, "lowest_held_charges_as_the_Fermi_level_rises_through_that_gap": {"bare": {"HSE06": ["+1"], "HISS": ["+1"], "TASK": ["+1"], "r²SCAN": ["+1"]}, "passivated": {"HSE06": ["0"], "HISS": ["0"], "r²SCAN": ["0"]}}, "charge_transition_levels_eV": {"bare": {"+1/0, which are never the lowest together in HSE06": {"HSE06": 1.22, "HISS": 1.34, "TASK": 0.78, "r²SCAN": 1.0}, "+1/−1": {"HSE06": 1.07, "HISS": 1.33, "TASK": 0.87, "r²SCAN": 0.82}, "0/−1, which are never the lowest together in HSE06": {"HSE06": 0.93, "HISS": 1.31, "TASK": 0.96, "r²SCAN": 0.65}}, "passivated": "No deep level was found."}, "agreement_of_the_functionals": {"spread_of_the_binding_energy_at_mid-gap": "0.11 eV, or 4% of HSE06's binding energy", "all_give_the_reaction_with_the_elements_one_sign": true, "all_give_one_effect_on_the_gap": true}, "bare_at_mid-gap_in_HSE06": [{"charge": "+1", "net_spin_moment_mu_B": 0, "atoms": [{"atom": "Si100", "bonds_angstrom": {"O140": 1.586, "O150": 1.588, "O184": 1.746, "Ge8": 2.431}, "bond_angles_degrees": [99.1, 106.1, 107.6, 111.7, 112.1, 120.2], "iao_charge": 1.46, "iao_charge_in_the_clean_stack": 1.19}], "new_bonds_angstrom": {"Si100–O184": 1.75}, "largest_move_of_a_host_atom_angstrom": {"within 5 Å": 1.55, "beyond": 0.2}, "included_correction_for_periodic_images_eV": 0.04}], "passivated_in_HSE06": [{"charge": "0", "net_spin_moment_mu_B": 0, "atoms": [{"atom": "Si100", "bonds_angstrom": {"H101": 1.477, "O150": 1.601, "O140": 1.628, "Ge8": 2.376}, "bond_angles_degrees": [92.8, 109.6, 110.3, 112.4, 113.3, 117.7], "iao_charge": 1.19, "iao_charge_in_the_clean_stack": 1.19}, {"atom": "H101", "bonds_angstrom": {"Si100": 1.477}, "iao_charge": -0.14, "iao_charge_in_the_clean_stack": -0.14}], "distances_across_the_defect_angstrom": {"Si100–H101": 1.48}, "largest_move_of_a_host_atom_angstrom": {"within 5 Å": 0.0, "beyond": 0.0}, "included_correction_for_periodic_images_eV": 0.0, "near_atoms_angstrom": {"H101": [0.49, -0.31, -0.46], "Si100": [-0.49, 0.31, 0.46], "O140": [-1.62, 1.1, -0.41], "O150": [-1.11, -0.74, 1.49], "Ge8": [0.63, 1.51, 2.18], "Si113": [-2.03, 1.05, -1.98], "O192": [-1.6, -0.39, -2.54], "O183": [-0.97, -3.28, -0.16], "O133": [1.57, -1.65, -2.64], "O145": [1.62, 2.82, 1.44], "O198": [-1.15, 2.17, -2.74], "Ge7": [-2.28, -1.74, 2.34], "O185": [3.03, 2.38, -0.91], "Si125": [-2.07, -1.87, -2.92], "O155": [2.11, -2.9, 1.93], "O188": [2.86, 0.64, -2.85], "O168": [-0.79, -2.83, -2.95], "Si130": [0.79, -3.04, -2.9], "Si111": [2.6, -0.79, -3.53]}}], "hydrogen's_vibrations_in_r²SCAN": {"charge": "0", "stretches_with_only_that_bond's_atoms_moving_per_cm": [{"bond": "Si100–H101", "length_angstrom": 1.479, "with_H": {"harmonic": 2232, "anharmonic_fundamental": 2165}, "with_D": {"harmonic": 1606, "anharmonic_fundamental": 1571}}], "harmonic_modes_of_its_H_with_all_other_atoms_held_per_cm": [710, 813, 2195], "their_zero_point_energy_eV": {"H": 0.231, "D": 0.163}}, "run_times": ["r²SCAN relaxation in our DFT code, 33 runs (200 to 202 atoms): 65 to 1,489 s each on 16 vCPUs (AMD EPYC, AMD EPYC 9755, AMD EPYC 9R45, Intel Xeon, Intel Xeon 6975P-C).", "search of the defect's forms with the learned potential PET-MAD, 5 runs (200 to 202 atoms): 183 to 269 s each on 16 vCPUs (AMD EPYC, Intel Xeon).", "r²SCAN single point with a search for lower states in our DFT code, 8 runs (200 to 202 atoms): 143 to 896 s each on 16 vCPUs (AMD EPYC, AMD EPYC 9755, Intel Xeon).", "r²SCAN rough single points on the proposed forms in our DFT code, 9 runs (200 to 202 atoms): 52 to 192 s each on 16 vCPUs (AMD EPYC, Intel Xeon, Intel Xeon 6975P-C).", "HSE06 relaxation in our DFT code, 7 runs (200 to 202 atoms): 404 to 1,610 s each on 16 vCPUs (AMD EPYC, Intel Xeon, Intel Xeon 6975P-C).", "HSE06 single point with a search for lower states in our DFT code (201 atoms): 45 s on one H200.", "HSE06 relaxation in our DFT code, 2 runs (200 to 202 atoms): 601 to 676 s each on 32 vCPUs (Intel Xeon).", "HSE06 single point with a search for lower states in our DFT code, 3 runs (200 atoms): 40 to 55 s each on one H100.", "HISS single point with a search for lower states in our DFT code, 3 runs (200 atoms): 54 to 61 s each on one H100.", "HISS single point with a search for lower states in our DFT code (201 atoms): 64 s on one H200.", "TASK single point with a search for lower states in our DFT code, 2 runs (200 atoms): 15 to 17 s each on one H100.", "TASK single point with a search for lower states in our DFT code, 2 runs (200 to 201 atoms): 155 to 654 s each on 16 vCPUs (AMD EPYC, Intel Xeon).", "relaxations with a learned potential, and not DFT, 8 runs (201 to 202 atoms): 4 to 13 s each on one shared H100.", "HSE06 single point with a search for lower states in our DFT code, 4 runs (201 to 202 atoms): 923 to 2,177 s each on 32 vCPUs (AMD EPYC 9755, Intel Xeon).", "HISS single point with a search for lower states in our DFT code (201 atoms): 1,636 s on 32 vCPUs (Intel Xeon).", "r²SCAN displacements of hydrogen in our DFT code (201 atoms): 423 s on 16 vCPUs (AMD EPYC).", "r²SCAN relaxation in our DFT code (201 atoms): 12 s on one H100."]}